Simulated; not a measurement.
{"material": "amorphous La₃₁Ge₂₇Ti₂₇Ta₁₅ oxide", "family": "optical oxide films and glasses", "design": {"base": "Ti", "second": "Ge", "second_percent": 27, "third": "Ta", "third_percent": 15, "fourth": "La", "fourth_percent": 31}, "nominal_atomic_percent": {"Ge": 9.25, "La": 10.62, "O": 65.75, "Ta": 5.14, "Ti": 9.25}, "method": "One cell of this glass, which learned potentials quenched from the melt and DFT then relaxed. One cell's values scatter about the glass's. Springs kept the hot anions from pairing. So fast a quench leaves more disorder than a real glass has, and the composition may really crystallise or unmix. VASP then calculated the cells in r²SCAN+rVV10 at one k-point, without spin. A cell counts as relaxed if no force is over 0.15 eV/Å. A learned potential proposes how the ions follow a strain or a field, and directions in which it slides are pinned. That can leave one cell's modulus a fifth too high. The moduli are Voigt's averages, an upper bound. Neighbours are counted within 1.32 times the cation's usual distance to its three nearest anions, and their means are over the cations. The mean bond length averages each kind of bond's median. The formation energy is from the elements' crystals and molecules, whose runs had their own cutoff and k-meshes, with no correction. The electrons' responses are plain r²SCAN's. The spectrum is of independent electrons on a finer mesh, with the empty bands raised by HSE06's shift. Tauc's line is fitted where α is 30,000 to 200,000 per cm, and no gap is given where it ends well below the cells' lowest transitions. The index is at 633 nm, from ε∞ in a finite field, with that spectrum's dispersion.", "check_against_measurements": {"summary": "Against measurements on dense films and bulk glasses of oxides and oxynitrides, this method's mean error, and its root-mean-square error in a change, were: density 1% low and 5% (45 cases); Young's modulus 18% low and 21% (29 cases); index 1% high and 3% (34 cases); dielectric constant κ 3% low and 37% (76 cases); Tauc gap 13% low and 23% (31 cases, and 1 with no value). Over amorphous materials of all sorts, they were 1% high and 2% for 50 bond lengths, and 1% high and 13% for 53 coordination numbers. No formation energy or thermal conductivity was compared.", "properties": {"density": {"bar": "met", "least_change_taken_as_resolved": "12%"}, "Young's modulus": {"bar": "missed, with an error in a change of 21% (23% among films), against a bar of 11% and 64% for predicting no change", "least_change_taken_as_resolved": "26%"}, "refractive index": {"bar": "missed, with an error in a change of 4.1% among films, against a bar of 3.5% and 19% for predicting no change", "least_change_taken_as_resolved": "7%"}, "dielectric constant κ": {"bar": "missed, with an error in a change of 37% (45% among films), against a bar of 15% and 90% for predicting no change", "least_change_taken_as_resolved": "57%"}, "Tauc gap": {"bar": "missed, with an error in a change of 23%, against a bar of 9% and 39% for predicting no change", "least_change_taken_as_resolved": "26%"}, "mean bond length": {"bar": "missed, with an error in a change of 2.7% among films, against a bar of 2% and 22% for predicting no change", "least_change_taken_as_resolved": "4%"}, "mean coordination number": {"bar": "missed, with an error in a change of 13% (15% among films), against a bar of 10% and 69% for predicting no change", "least_change_taken_as_resolved": "17%"}}}, "known_limit": "In the comparison with measurements, five of nine films with much La or Zr had a calculated κ of 1.6 to 1.8 times the measured one, though two of LaLuO₃ had a third too little. So a rise in κ that comes from adding either may not be real.", "atoms_in_the_cell": {"Ge": 9, "La": 11, "O": 65, "Ta": 5, "Ti": 9}, "density_g_per_cm3": 5.672, "youngs_modulus_gpa": 91.182, "mean_coordination": 5.971, "mean_bond_length_angstrom": 2.163, "formation_energy_ev_per_atom": -3.03, "static_dielectric_constant": 20.739, "refractive_index": 2.061, "tauc_gap_ev": 4.391, "bulk_modulus_gpa": 83.413, "shear_modulus_gpa": 34.596, "electronic_dielectric_constant": 4.093, "hse06_gap_between_levels_at_gamma_ev": 4.603, "failures": [], "structure_from_the_learned_potential": {"cubic_cell_side_angstrom": 11.043, "positions_angstrom": {"Ge": [[1.777, 5.101, 9.922], [0.916, 9.761, 8.628], [5.927, 2.728, 10.622], [4.784, 10.86, 5.318], [7.635, 4.536, 9.349], [10.329, 4.001, 8.406], [0.423, 2.992, 5.165], [3.087, 2.714, 0.802], [8.257, 10.002, 7.311]], "La": [[5.74, 0.052, 1.945], [2.127, 1.642, 7.706], [5.426, 10.477, 8.752], [0.92, 4.554, 2.481], [5.856, 7.519, 10.825], [1.717, 0.514, 3.076], [9.393, 7.215, 9.011], [4.126, 3.065, 4.58], [10.924, 9.259, 5.616], [0.769, 7.987, 0.885], [8.366, 1.995, 6.662]], "O": [[1.863, 9.129, 4.293], [3.719, 0.966, 1.083], [9.65, 8.691, 2.131], [3.629, 2.865, 9.245], [6.108, 1.038, 10.617], [4.422, 0.997, 6.52], [4.392, 9.706, 0.058], [6.04, 3.55, 8.967], [7.188, 7.902, 3.247], [10.004, 2.393, 9.147], [5.944, 2.416, 3.079], [7.956, 6.267, 1.185], [3.28, 5.635, 9.11], [6.742, 5.228, 3.878], [1.895, 2.041, 5.212], [7.093, 6.172, 9.425], [8.741, 4.298, 5.169], [10.876, 8.569, 7.926], [3.957, 5.669, 3.972], [8.276, 6.371, 6.53], [8.165, 0.084, 2.235], [10.553, 0.605, 1.484], [4.854, 8.081, 8.548], [1.044, 3.87, 8.906], [10.555, 5.517, 7.441], [5.452, 5.566, 7.199], [0.643, 0.206, 9.602], [8.408, 3.983, 7.872], [3.086, 7.273, 6.082], [6.274, 10.523, 4.342], [10.487, 3.274, 0.672], [8.234, 9.059, 5.758], [3.91, 0.358, 3.893], [10.904, 2.466, 3.548], [2.67, 2.877, 2.551], [8.479, 3.694, 2.355], [0.725, 6.409, 10.241], [6.008, 7.105, 5.439], [2.254, 4.361, 0.41], [6.403, 3.456, 5.637], [7.467, 3.651, 10.928], [3.347, 3.727, 6.737], [10.519, 10.952, 4.103], [7.013, 0.212, 7.266], [9.984, 8.879, 10.682], [1.809, 10.002, 1.36], [9.41, 4.931, 9.925], [4.488, 8.218, 3.477], [9.689, 10.924, 7.01], [1.775, 6.804, 2.811], [9.072, 0.507, 10.545], [5.089, 9.295, 6.174], [10.245, 5.919, 1.767], [1.69, 1.713, 0.104], [3.345, 0.235, 9.153], [7.19, 9.436, 0.42], [5.132, 6.322, 1.508], [1.923, 9.058, 9.909], [8.34, 1.794, 4.343], [1.535, 10.404, 7.116], [7.752, 8.984, 8.603], [9.827, 6.941, 4.338], [4.722, 3.437, 0.596], [10.746, 2.753, 6.749], [0.49, 4.73, 4.89]], "Ta": [[2.881, 7.549, 4.152], [4.253, 4.269, 8.22], [10.708, 1.62, 10.782], [2.795, 10.684, 10.876], [8.904, 10.097, 0.671]], "Ti": [[6.728, 8.758, 4.795], [7.316, 3.307, 3.767], [8.93, 7.155, 2.638], [9.81, 5.614, 5.662], [9.543, 1.013, 3.149], [5.446, 6.453, 3.208], [4.719, 7.429, 6.905], [8.971, 4.681, 0.953], [6.915, 5.356, 5.849]]}}, "structure_relaxed_by_dft": {"cubic_cell_side_angstrom": 11.009, "positions_angstrom": {"Ge": [[1.76, 5.088, 9.881], [0.921, 9.704, 8.59], [5.915, 2.717, 10.608], [4.782, 10.837, 5.32], [7.609, 4.518, 9.314], [10.296, 3.973, 8.344], [0.424, 2.998, 5.15], [3.087, 2.717, 0.784], [8.239, 9.968, 7.306]], "La": [[5.704, 0.03, 1.949], [2.141, 1.638, 7.678], [5.435, 10.434, 8.79], [0.917, 4.528, 2.456], [5.814, 7.485, 10.787], [1.707, 0.513, 3.076], [9.368, 7.18, 8.983], [4.111, 3.04, 4.557], [10.877, 9.229, 5.571], [0.764, 7.962, 0.903], [8.318, 1.986, 6.653]], "O": [[1.858, 9.1, 4.273], [3.703, 0.966, 1.072], [9.606, 8.684, 2.126], [3.611, 2.866, 9.264], [6.107, 1.024, 10.598], [4.408, 1.039, 6.493], [4.36, 9.668, 0.071], [6.024, 3.518, 8.94], [7.147, 7.873, 3.242], [9.933, 2.371, 9.099], [5.936, 2.403, 3.065], [7.924, 6.254, 1.183], [3.276, 5.628, 9.09], [6.742, 5.227, 3.868], [1.886, 2.025, 5.206], [7.056, 6.155, 9.395], [8.737, 4.299, 5.128], [10.838, 8.526, 7.868], [3.954, 5.657, 3.982], [8.264, 6.367, 6.504], [8.123, 0.086, 2.219], [10.51, 0.62, 1.471], [4.855, 8.06, 8.533], [1.036, 3.834, 8.878], [10.541, 5.507, 7.409], [5.437, 5.541, 7.184], [0.657, 0.175, 9.599], [8.367, 4.001, 7.811], [3.062, 7.234, 6.077], [6.279, 10.503, 4.352], [10.476, 3.284, 0.654], [8.211, 9.01, 5.759], [3.908, 0.359, 3.883], [10.871, 2.466, 3.533], [2.664, 2.87, 2.543], [8.47, 3.667, 2.336], [0.695, 6.387, 10.206], [5.989, 7.079, 5.442], [2.259, 4.358, 0.404], [6.396, 3.444, 5.602], [7.456, 3.629, 10.901], [3.327, 3.711, 6.725], [10.485, 10.922, 4.08], [6.977, 0.202, 7.248], [9.946, 8.834, 10.64], [1.763, 9.987, 1.35], [9.377, 4.903, 9.888], [4.475, 8.199, 3.459], [9.665, 10.902, 6.991], [1.773, 6.77, 2.793], [9.039, 0.495, 10.493], [5.066, 9.256, 6.148], [10.208, 5.917, 1.766], [1.686, 1.703, 0.077], [3.351, 0.235, 9.116], [7.138, 9.401, 0.411], [5.078, 6.299, 1.507], [1.929, 9.005, 9.877], [8.323, 1.793, 4.339], [1.543, 10.37, 7.085], [7.735, 8.949, 8.601], [9.809, 6.957, 4.328], [4.731, 3.441, 0.628], [10.699, 2.756, 6.733], [0.516, 4.735, 4.873]], "Ta": [[2.876, 7.507, 4.146], [4.244, 4.255, 8.202], [10.669, 1.619, 10.73], [2.75, 10.672, 10.833], [8.864, 10.053, 0.661]], "Ti": [[6.703, 8.732, 4.797], [7.306, 3.301, 3.749], [8.889, 7.139, 2.628], [9.8, 5.615, 5.637], [9.501, 1.02, 3.125], [5.436, 6.438, 3.196], [4.695, 7.402, 6.895], [8.957, 4.669, 0.933], [6.911, 5.341, 5.841]]}}, "run_times": ["melt and quench on the learned potential PET-MAD-S 1.6 (with VASP's single points, to correct its pressure), 6 runs (99 to 100 atoms): 6,212 to 7,509 s each on 4 vCPUs (AMD EPYC, Intel Xeon).", "r²SCAN+rVV10 relaxation in VASP, 6 runs (99 to 100 atoms): 1,158 to 5,233 s each on 16 vCPUs (AMD EPYC, Intel Xeon).", "r²SCAN response to a field in VASP, 4 runs (99 to 100 atoms): 2,349 to 5,029 s each on 16 vCPUs (AMD EPYC, Intel Xeon).", "r²SCAN+rVV10 force constants in VASP, 4 runs (99 to 100 atoms): 1,525 to 3,228 s each on 16 vCPUs (AMD EPYC).", "r²SCAN+rVV10 elastic constants in VASP, 6 runs (99 to 100 atoms): 2,865 to 4,797 s each on 16 vCPUs (AMD EPYC, Intel Xeon).", "HSE06 levels in VASP, 4 runs (99 to 100 atoms): 313 to 552 s each on 16 vCPUs (AMD EPYC, Intel Xeon).", "r²SCAN optical spectrum in VASP, 4 runs (99 to 100 atoms): 1,183 to 2,074 s each on 16 vCPUs (AMD EPYC, Intel Xeon)."]}